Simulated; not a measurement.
{"formula": "BN", "crystal": "cubic BN", "space_group": "F-43m", "property": "how much a point defect lowers the lattice thermal conductivity", "of": {"defect": "H on N's site", "site": "4c (0.25, 0.25, 0.25)", "charge": -2, "unpaired_electrons": 0, "guest's_distance_from_that_site_in_r²SCAN_Å": 1.94, "masses_amu": {"H": 1.0, "N": 14.0}, "1e20_per_cm3_as_percent_of_the_atoms": 0.059}, "series": ["Defects on N's site in cubic BN, at a charge of −2, as scatterers of heat", "H on N's site in cubic BN, at each charge, as a scatterer of heat", "H on N's site in different crystals, at a charge of −2, as a scatterer of heat"], "method": {"programs": "VASP 6.6.1 for the forces, phono3py 4.13 for three-phonon scattering and the Boltzmann equation, FourPhonon 1.3 for four-phonon scattering, and our own scripts for the sum over the three lowest branches, isotope scattering (by Tamura's formula), relaxations, force constants and T-matrix", "steps": ["The defect's spin and starting structure were taken from a separate search of ours in VASP, among several structures. By that search's energies in r²SCAN, set against HSE06's band edges, this is its stable charge for Fermi levels from 4.02 to 5.79 eV above the valence-band top, in a gap of 5.79 eV.", "It was relaxed in r²SCAN in supercells of 64 and 216 sites, and from r²SCAN's structure in HSE06 and in PBEsol in 64, each at that method's own lattice constants, in a uniform background charge. Since one k-point can distort a defect in the small supercell, r²SCAN relaxed it there with 4 symmetric ones, and the force that one alone then leaves was taken out of the other two methods' relaxations. Its distances and stretching constants are given for the large supercell in r²SCAN, and for the small one in the other two.", "In each of those, force constants were calculated for the guest and its first neighbours, and for any far-moved or spin-bearing atoms and their neighbours, by moves of ±0.02 Å, with symmetry used for equivalent atoms. In r²SCAN's small supercell that was done for the nearest 22 atoms, out to about the second neighbours, and every method takes the outer ones' part from there. HSE06 and PBEsol take the change from the small supercell to the large one from r²SCAN. Further out, to about 7 Å, the change in the force constants comes from the defect's strain and the pure crystal's third-order constants.", "Each phonon's rate of scattering is the T-matrix's, which holds to all orders for one defect in an endless crystal (after Mingo and others, 2010). It's averaged over the defect's orientations, multiplied by the concentration, and added to the phonon's other rates. A rate that is given for a frequency is a weighted mean over the phonons within about 12% of it, each scaled to it as the fourth power (or within about 20% and as the square, for the pure crystal's). So near a sharp resonance it can be far from the rate at that very frequency. Mass and bonds interfere, so their separate parts don't add up to the whole. A resonance here is a frequency at which one scattering channel's phase shift rises through an odd multiple of π/2, where that channel scatters as strongly as it can. It may be sharp or very broad, and is counted only if the shift goes on by at least 0.1π before it falls back. The shifts are found with the crystal's spectrum smoothed over about 0.2% of its highest frequency, so a resonance that needs a sharper feature of that spectrum, such as a flat band's edge, isn't counted. In 200 tests on coarser grids of frequencies and wavevectors, 96% gave the same result within 3%. In the others the lowest resonance moved by up to 60%, or was found on only one grid.", "The pure crystal was relaxed in each method, at 0 K and with no thermal expansion. HSE06's was relaxed in r²SCAN with the hybrid's change in the forces and stress added, as found in a supercell of 64 atoms.", "Its harmonic force constants come from moving each atom by ±0.02 Å, in r²SCAN in a supercell of 216 atoms. HSE06's and PBEsol's are those, plus the method's own difference from r²SCAN in 64 atoms. Each supercell has one k-point, away from Γ, and a cutoff of 420 eV. The dipoles' long-range part has VASP's Born charges in PBEsol, and the electronic permittivity in r²SCAN from our DFT code. It's multiplied by 0.97 in HSE06 and 0.83 in PBEsol, as fitted to their distant force constants.", "Its third- and fourth-order constants were fitted to the forces in small, randomly shaken supercells, in r²SCAN and in PBEsol. HSE06 has no fit of its own. It takes r²SCAN's, with the third order multiplied by 1.06, the ratio of the two methods' cubic forces in one shaken supercell.", "The conductivity is the lattice's alone, with three-phonon, four-phonon and natural isotope scattering, and is a mean over directions unless one is named. Relaxation times were summed over a mesh of 29,791 wavevectors, except in the three lowest branches, which our own script summed over 6,000 distinct ones that crowd towards Γ. There the three- and four-phonon rates are interpolated, with the three-phonon ones near Γ calculated on meshes two and four times as fine. For longer waves than were calculated, both are taken to fall as the square of the frequency. What the full solution of the Boltzmann equation adds to the relaxation times' result was taken from a mesh of 9,261 wavevectors, and the tunnelling between branches was added."], "known_error": "This method missed our pass mark against measurements at 300 K. For 11 impurities that give few free carriers, r²SCAN's added thermal resistivity is typically off by a factor of 1.6, either way, where the mark was 1.5. The worst three are off by 2.5 to 3, and the conductivity itself typically by 22%. Of 21 pairs of their samples that differ clearly, 15 are in the right order. A twelfth impurity gave no result. It's much worse for dopants that give free carriers. For five in Si, 3C-SiC and GaN, the measured added resistivity is typically four times r²SCAN's, and can be far more, probably because the carriers' own scattering is left out. So these values aren't those of a crystal with that many free carriers. The change in the force constants is cut off beyond the nearest atoms, in every method alike. Against r²SCAN's own forces for a frozen sound wave, on ten dopants, that put the bonds' part of the scattering off by about 10% in the middle of the acoustic band, and by a typical factor of 1.5 (2.7 at worst) at the lowest frequencies tested, either way. Against published calculations of 12 defects, r²SCAN's added resistivity is within 40% for nine. For three shallow dopants it's about two to four times smaller than theirs, which we haven't explained."}, "results": {"r²SCAN": {"mean_conductivity_at_300_K_without_free_carriers_W_per_m_K": {"pure": 788, "1e17 per cm³": 786, "1e18 per cm³": 771, "1e19 per cm³": 658, "1e20 per cm³": 338, "1e21 per cm³": 113}, "defects_per_cm3_that_lower_it_by": {"a tenth": 5.4e+18, "half": 6.8e+19}, "with_1e20_defects_per_cm3": {"fall_at_300_K_percent": 57, "added_thermal_resistivity_at_300_K_m_K_per_kW": 1.7, "conductivity_at_300_K_with_part_of_the_scattering_W_per_m_K": {"the change of mass alone": 690, "the change of the bonds alone": 303}, "other_conductivities_W_per_m_K": {"at 200 K": {"pure": 1530, "with_defects": 579}, "at 400 K": {"pure": 588, "with_defects": 278}, "at 600 K": {"pure": 414, "with_defects": 229}, "with boundaries that limit free paths to 20 nm, at 300 K": {"pure": 67.5, "with_defects": 53.1}, "with boundaries that limit free paths to 100 nm, at 300 K": {"pure": 216, "with_defects": 122}, "with boundaries that limit free paths to 1000 nm, at 300 K": {"pure": 535, "with_defects": 218}}, "below_which_half_of_the_heat_is_carried_by_relaxation_times_at_300_K": {"frequency_THz": {"pure": 11}, "free_path_nm": {"pure": 270}}, "mean_scattering_rates_of_phonons_at_300_K_per_ns": {"3 THz": {"by_the_defects": 0.47, "by_their_mass_alone": 0.023, "by_their_bonds_alone": 0.5, "in_the_pure_crystal": 5.4}, "4 THz": {"by_the_defects": 1.6, "by_their_mass_alone": 0.071, "by_their_bonds_alone": 1.9, "in_the_pure_crystal": 9.0}, "6 THz": {"by_the_defects": 8.7, "by_their_mass_alone": 0.35, "by_their_bonds_alone": 120, "in_the_pure_crystal": 19}, "8 THz": {"by_the_defects": 30, "by_their_mass_alone": 1.0, "by_their_bonds_alone": 45, "in_the_pure_crystal": 27}, "12 THz": {"by_the_defects": 140, "by_their_mass_alone": 4.6, "by_their_bonds_alone": 160, "in_the_pure_crystal": 39}, "16 THz": {"by_the_defects": 160, "by_their_mass_alone": 16, "by_their_bonds_alone": 150, "in_the_pure_crystal": 69}}}, "lowest_resonance": {"frequency_THz": 14}, "the_guest's_neighbours": [{"to": "1 N", "distance_Å": 1.04, "stretching_constant_eV_per_Å2": 28.8}, {"to": "2 N", "distance_Å": 1.94, "stretching_constant_eV_per_Å2": -0.8}, {"to": "1 B", "distance_Å": 2.03, "stretching_constant_eV_per_Å2": 3.2}, {"to": "1 B", "distance_Å": 2.04, "stretching_constant_eV_per_Å2": 1.1}, {"to": "2 B", "distance_Å": 2.69, "stretching_constant_eV_per_Å2": 0.1}, {"to": "1 B", "distance_Å": 3.17, "stretching_constant_eV_per_Å2": 0.0}], "N's_neighbours_in_the_pure_crystal": [{"to": "4 B", "distance_Å": 1.56, "stretching_constant_eV_per_Å2": 9.3}], "principal_stiffnesses_against_moving_that_atom_alone_eV_per_Å2": {"H": [3.7, 6.7, 31.3], "N in the pure crystal": [38.5, 38.5, 38.5]}}, "HSE06": {"mean_conductivity_at_300_K_without_free_carriers_W_per_m_K": {"pure": 879, "1e17 per cm³": 877, "1e18 per cm³": 859, "1e19 per cm³": 727, "1e20 per cm³": 368, "1e21 per cm³": 123}, "defects_per_cm3_that_lower_it_by": {"a tenth": 5e+18, "half": 6.4e+19}, "with_1e20_defects_per_cm3": {"fall_at_300_K_percent": 58, "added_thermal_resistivity_at_300_K_m_K_per_kW": 1.6, "conductivity_at_300_K_with_part_of_the_scattering_W_per_m_K": {"the change of mass alone": 764, "the change of the bonds alone": 330}, "other_conductivities_W_per_m_K": {"at 200 K": {"pure": 1720, "with_defects": 632}, "at 400 K": {"pure": 651, "with_defects": 302}, "at 600 K": {"pure": 460, "with_defects": 251}, "with boundaries that limit free paths to 20 nm, at 300 K": {"pure": 69.4, "with_defects": 54.8}, "with boundaries that limit free paths to 100 nm, at 300 K": {"pure": 226, "with_defects": 127}, "with boundaries that limit free paths to 1000 nm, at 300 K": {"pure": 579, "with_defects": 230}}, "below_which_half_of_the_heat_is_carried_by_relaxation_times_at_300_K": {"frequency_THz": {"pure": 11}, "free_path_nm": {"pure": 310}}, "mean_scattering_rates_of_phonons_at_300_K_per_ns": {"3 THz": {"by_the_defects": 0.47, "by_their_mass_alone": 0.022, "by_their_bonds_alone": 0.49, "in_the_pure_crystal": 4.7}, "4 THz": {"by_the_defects": 1.5, "by_their_mass_alone": 0.068, "by_their_bonds_alone": 1.8, "in_the_pure_crystal": 8.4}, "6 THz": {"by_the_defects": 8.6, "by_their_mass_alone": 0.33, "by_their_bonds_alone": 92, "in_the_pure_crystal": 16}, "8 THz": {"by_the_defects": 31, "by_their_mass_alone": 1.0, "by_their_bonds_alone": 43, "in_the_pure_crystal": 23}, "12 THz": {"by_the_defects": 140, "by_their_mass_alone": 4.4, "by_their_bonds_alone": 160, "in_the_pure_crystal": 35}, "16 THz": {"by_the_defects": 160, "by_their_mass_alone": 16, "by_their_bonds_alone": 150, "in_the_pure_crystal": 65}}}, "lowest_resonance": {"frequency_THz": 13}, "the_guest's_neighbours": [{"to": "1 N", "distance_Å": 1.04}, {"to": "2 N", "distance_Å": 1.91}, {"to": "2 B", "distance_Å": 2.02}, {"to": "2 B", "distance_Å": 2.69}, {"to": "1 B", "distance_Å": 3.15}], "N's_neighbours_in_the_pure_crystal": [{"to": "4 B", "distance_Å": 1.56, "stretching_constant_eV_per_Å2": 10.5}], "principal_stiffnesses_against_moving_that_atom_alone_eV_per_Å2": {"H": [3.8, 6.8, 32.0], "N in the pure crystal": [40.2, 40.2, 40.2]}}, "PBEsol": {"mean_conductivity_at_300_K_without_free_carriers_W_per_m_K": {"pure": 844, "1e17 per cm³": 842, "1e18 per cm³": 823, "1e19 per cm³": 690, "1e20 per cm³": 342, "1e21 per cm³": 113}, "defects_per_cm3_that_lower_it_by": {"a tenth": 4.7e+18, "half": 6e+19}, "with_1e20_defects_per_cm3": {"fall_at_300_K_percent": 59, "added_thermal_resistivity_at_300_K_m_K_per_kW": 1.7, "conductivity_at_300_K_with_part_of_the_scattering_W_per_m_K": {"the change of mass alone": 730, "the change of the bonds alone": 313}, "other_conductivities_W_per_m_K": {"at 200 K": {"pure": 1640, "with_defects": 579}, "at 400 K": {"pure": 626, "with_defects": 284}, "at 600 K": {"pure": 436, "with_defects": 235}, "with boundaries that limit free paths to 20 nm, at 300 K": {"pure": 69.5, "with_defects": 54.4}, "with boundaries that limit free paths to 100 nm, at 300 K": {"pure": 225, "with_defects": 124}, "with boundaries that limit free paths to 1000 nm, at 300 K": {"pure": 566, "with_defects": 219}}, "below_which_half_of_the_heat_is_carried_by_relaxation_times_at_300_K": {"frequency_THz": {"pure": 11}, "free_path_nm": {"pure": 290}}, "mean_scattering_rates_of_phonons_at_300_K_per_ns": {"3 THz": {"by_the_defects": 0.56, "by_their_mass_alone": 0.024, "by_their_bonds_alone": 0.62, "in_the_pure_crystal": 5.2}, "4 THz": {"by_the_defects": 1.9, "by_their_mass_alone": 0.075, "by_their_bonds_alone": 2.5, "in_the_pure_crystal": 9.2}, "6 THz": {"by_the_defects": 11, "by_their_mass_alone": 0.36, "by_their_bonds_alone": 170, "in_the_pure_crystal": 17}, "8 THz": {"by_the_defects": 40, "by_their_mass_alone": 1.1, "by_their_bonds_alone": 68, "in_the_pure_crystal": 23}, "12 THz": {"by_the_defects": 160, "by_their_mass_alone": 4.9, "by_their_bonds_alone": 160, "in_the_pure_crystal": 37}, "16 THz": {"by_the_defects": 150, "by_their_mass_alone": 18, "by_their_bonds_alone": 140, "in_the_pure_crystal": 69}}}, "lowest_resonance": {"frequency_THz": 12}, "the_guest's_neighbours": [{"to": "1 N", "distance_Å": 1.06}, {"to": "2 N", "distance_Å": 1.9}, {"to": "1 B", "distance_Å": 1.99}, {"to": "1 B", "distance_Å": 2.04}, {"to": "2 B", "distance_Å": 2.69}, {"to": "1 B", "distance_Å": 3.14}], "N's_neighbours_in_the_pure_crystal": [{"to": "4 B", "distance_Å": 1.56, "stretching_constant_eV_per_Å2": 10.0}], "principal_stiffnesses_against_moving_that_atom_alone_eV_per_Å2": {"H": [3.2, 6.2, 26.2], "N in the pure crystal": [37.6, 37.6, 37.6]}}}, "agreement": "At 300 K, 1e20 of these defects per cm³ lower the mean conductivity by 57% in r²SCAN, 58% in HSE06 and 59% in PBEsol. So the methods agree closely on the added resistivity, whose largest value is 1.10 times the smallest. Beside that of the N that it replaces, the guest's mean stiffness is 64% lower in r²SCAN, 65% lower in HSE06 and 68% lower in PBEsol. In every method the change of the bonds alone scatters more than that of mass. The lowest resonance is at 14 THz in r²SCAN, 13 THz in HSE06 and 12 THz in PBEsol.", "structure": {"host": {"cell_in_Å": {"r²SCAN": {"a": 3.613}, "HSE06": {"a": 3.597}, "PBEsol": {"a": 3.607}}, "sites_in_r²SCAN": [["B", "4a", 0.0, 0.0, 0.0], ["N", "4c", 0.25, 0.25, 0.25]], "starting_structure": "a measured one from the Crystallography Open Database"}, "the_guest's_place_in_r²SCAN_as_fractions_of_the_cell": [0.083, 0.889, 0.891], "nearby_atoms_in_r²SCAN_in_Å_from_the_guest_with_x_along_a_and_y_in_the_plane_of_a_and_b": [["H", 0.0, 0.0, 0.0], ["N", 0.68, -0.56, -0.56], ["N", -1.24, -0.55, 1.38], ["N", -1.24, 1.39, -0.56], ["B", -0.29, -1.42, -1.42], ["B", 0.64, 1.37, 1.36], ["B", 1.53, -1.42, 0.4], ["B", 1.53, 0.4, -1.43], ["B", -2.07, -1.37, 0.44], ["B", -2.07, 0.44, -1.37], ["B", -0.33, 2.21, -1.39], ["B", -0.33, -1.39, 2.2], ["N", -1.19, -2.3, -0.5], ["N", -1.19, -0.5, -2.31], ["B", 1.5, 0.32, 2.21], ["B", 1.5, 2.22, 0.32], ["N", 0.61, -2.32, 1.3], ["N", 0.61, 1.3, -2.32]]}, "notes": {"on all the methods": ["These values are for this defect alone, spread at random, with no clusters or precipitates. The higher concentrations may be far more than the crystal can dissolve.", "A charged defect comes with free carriers or with other defects that balance its charge, and their own scattering is left out, as is any heat that carriers conduct. For a shallow dopant, the free carriers can scatter more than the dopant does.", "The charge's pull on the ions is included only within the supercell. In 16 tests in r²SCAN, carrying it on to 11 Å by Coulomb's law typically raised the added resistivity by about 10% (from −4 to +21%), so it's probably a little low here, unless other charges screen that pull. The rates at the lowest frequencies typically rose by half, and at most nearly threefold, while some others fell. In 56 more tests it moved the lowest resonance by over 10% in about a tenth, and at most by a factor of two.", "In r²SCAN the guest has moved 1.9 Å off the site of the N that it replaces, so it isn't a plain substitution, and is more like an interstitial beside a vacancy.", "Spin–orbit coupling is left out.", "In r²SCAN, the added resistivity at 1e20 per cm³ changes by 1.6% without the finest mesh of wavevectors, by relaxation times, and by 1.9% if the second neighbours' own force constants come from the strain alone.", "In the small supercell, one k-point leaves a force of up to 0.13 eV/Å in r²SCAN on the structure that was relaxed with several. So the defect feels its periodic images strongly there, and the other methods' differences from r²SCAN are less sure.", "The pure crystal's own force constants and scattering rates were calculated once beforehand, in 86 core-hours, which the runs below leave out.", "VASP prints its BRMIX warning once in a charged cell's first, rough run, since that starts from neutral atoms' density. That one is harmless."], "on PBEsol": ["One distortion of the atoms around the defect is nearly unstable, with 5% of its stiffness in the pure crystal. Small errors in the force constants then matter much, so these values are rough."]}, "run_times": ["r²SCAN relaxation in VASP (64 atoms): 156 s on 32 vCPUs (AMD EPYC).", "r²SCAN relaxation in VASP, 2 runs (64 to 216 atoms): 38 to 818 s each on 16 vCPUs (AMD EPYC).", "r²SCAN force constants in VASP, 4 runs (64 to 216 atoms): 1,262 to 2,036 s each on 16 vCPUs (AMD EPYC, Intel Xeon).", "the change in the force constants, and the supercell's stability, 8 runs: 1 to 2 s each on 4 vCPUs (AMD EPYC, Intel Xeon).", "the T-matrix, and the Boltzmann equation in phono3py, 3 runs: 311 to 348 s each on 16 vCPUs (Intel Xeon).", "the scattering's phase shifts, for any resonances, 3 runs: 89 to 108 s each on 16 vCPUs (AMD EPYC).", "HSE06 relaxation in VASP (64 atoms): 145 s on 16 vCPUs (AMD EPYC).", "HSE06 force constants in VASP (64 atoms): 1,561 s on 16 vCPUs (AMD EPYC).", "PBEsol relaxation in VASP (64 atoms): 61 s on 16 vCPUs (AMD EPYC).", "PBEsol force constants in VASP (64 atoms): 194 s on 16 vCPUs (Intel Xeon)."]}